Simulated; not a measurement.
{"formula": "Ba3MgSi2O8", "space_group": "P-3", "property": "Seebeck coefficient against doping and temperature", "of": {"carriers": "electrons"}, "method": {"name": "Boltzmann equation at a constant relaxation time, on r²SCAN's bands with spin–orbit coupling", "program": "The DFT code and BoltzTraP2 26.3.1", "known_error": "In our only tests with gaps over 1 eV in r²SCAN, on three oxides and TiCoSb, whose gaps reach 2.2 eV, it fell short of all 14 measured coefficients, typically by a third. Our checks add no k-points between the lines that a note describes, so a value can occasionally be off by several times what they show, above all where many bands cross near an edge, as in a supercell."}, "notes": ["Each mass is that of one parabolic band with as many electrons and the same conductivity or Seebeck coefficient.", "The values without an axis are for grains of all orientations side by side.", "While one sign of carrier conducts, the coefficient depends on how the relaxation time changes with energy, and not on its length. The second set of values has scattering in proportion to the density of states, which in doped crystals missed measurements by more, nearly always falling short, and sometimes had the wrong sign.", "The highest power factor is sought among the dopings of 10¹⁷ to 10²¹ per cm³ that give the coefficient the carriers' own sign, and leave the Fermi level within 0.5 eV of the gap.", "Doping only moves the Fermi level in the static crystal's bands, which is crude at 10²¹ per cm³. Phonon drag and polarons are left out, and whether the crystal can be so doped or so heated isn't calculated.", "The remaining notes are on the crystal's structure and ground state.", "The gap in r²SCAN is typically 20 to 30% too narrow, by our tests."], "structure": {"cell": {"a": 9.727, "c": 7.284}, "sites": [["Ba", "1a", 0, 0, 0], ["Ba", "2d", "1/3", "2/3", 0.0085], ["Ba", "6g", 0.0021, 0.3341, 0.6811], ["Mg", "1b", 0, 0, 0.5], ["Mg", "2d", "1/3", "2/3", 0.5178], ["Si", "6g", 0.0093, 0.3379, 0.2427], ["O", "6g", 0.0013, 0.8254, 0.6756], ["O", "6g", 0.0514, 0.3572, 0.0275], ["O", "6g", 0.1562, 0.6656, 0.701], ["O", "6g", 0.1558, 0.4903, 0.3513]], "relaxed_in": "r²SCAN", "starting_structure": "a calculated one from the Materials Project"}, "values": {"net_doping_per_cm3": [1e+18, 1e+19, 1e+20, 1e+21], "seebeck_coefficient_microvolt_per_K": {"300 K": [-578, -382, -194, -60], "600 K": [-669, -471, -276, -100], "900 K": [-713, -515, -318, -128]}, "seebeck_coefficient_with_scattering_by_density_of_states_microvolt_per_K": {"300 K": [-514, -320, -147, -29], "600 K": [-611, -414, -222, -55], "900 K": [-659, -461, -265, -80]}, "seebeck_coefficient_by_axis_microvolt_per_K": {"a": {"300 K": [-574, -378, -191, -58], "600 K": [-666, -468, -273, -99], "900 K": [-711, -513, -316, -128]}, "c": {"300 K": [-587, -390, -200, -63], "600 K": [-675, -477, -282, -103], "900 K": [-717, -518, -321, -129]}}, "conductivity_over_relaxation_time_1e18_per_ohm_m_s": {"300 K": [0.024, 0.24, 2.4, 23], "600 K": [0.023, 0.23, 2.3, 21], "900 K": [0.02, 0.2, 2.0, 18]}, "conductivity_over_relaxation_time_by_axis_1e18_per_ohm_m_s": {"a": {"300 K": [0.024, 0.24, 2.4, 23], "600 K": [0.023, 0.23, 2.3, 20], "900 K": [0.02, 0.2, 2.0, 17]}, "c": {"300 K": [0.022, 0.22, 2.3, 24], "600 K": [0.023, 0.23, 2.3, 21], "900 K": [0.021, 0.21, 2.0, 18]}}, "fermi_level_above_the_conduction_band_bottom_eV": {"300 K": [-0.1, -0.04, 0.03, 0.18], "600 K": [-0.26, -0.15, -0.02, 0.17], "900 K": [-0.46, -0.28, -0.09, 0.14]}, "conductivity_mass_in_electron_masses": {"300 K": [1.2, 1.2, 1.2, 1.2], "600 K": [1.2, 1.2, 1.2, 1.4], "900 K": [1.4, 1.4, 1.4, 1.6]}, "seebeck_mass_in_electron_masses": {"300 K": [1.9, 1.9, 2.0, 2.0], "600 K": [1.9, 1.9, 1.9, 1.8], "900 K": [1.8, 1.8, 1.8, 1.6]}, "highest_power_factor_over_relaxation_time_1e10_W_per_m_K2_s": {"300 K": 10, "600 K": 25, "900 K": 32}, "doping_at_that_power_factor_per_cm3": {"300 K": 3e+20, "600 K": 5e+20, "900 K": 5e+20}, "seebeck_coefficient_at_that_power_factor_microvolt_per_K": {"300 K": -122, "600 K": -155, "900 K": -177}, "gap_of_these_bands_eV": 5.57}, "ground_state": {"method": "r²SCAN", "program": "dft", "energy_above_hull_meV_per_atom": 3, "magnetic_order": "none"}, "notes_on_the_results": {"notes": ["The bands have a gap of 5.57 eV, against a gap of 5.59 eV without spin–orbit coupling.", "Within 0.3 eV of their bottom, the conduction bands have minima at Γ (one valley), at Γ (one valley, 0.02 eV higher) and at Γ (one valley, 0.12 eV higher).", "The sums count the calculated bands' states within 1.2 eV of the band edges, with BoltzTraP2's limit on the Fermi function's argument (fd._FD_XMAX) set to 60. For the second set, our script finds the mean squared velocity at each energy in bins of 0.005 meV, on up to eight randomly shifted k-meshes.", "BoltzTraP2 interpolated the bands from 348 k-points that symmetry leaves distinct, and misses further points near the edges by about 2 meV. The crystal's lattice planes lie up to 8.4 Å apart, so each k-point near a band edge was put on a line of 16 across the zone, at right angles to those planes. As a check, the sums were repeated with lines of half as many, with other random shifts. That changes the given tables of Seebeck coefficients and conductivities by 4% or less, with a coefficient's size taken as at least 86 μV/K and at most 500."]}, "run_times": {"this_property": ["r²SCAN+SOC single point with band energies, 2 runs (42 atoms, 18 k-points): 62 s (bands at 16 k-points) and 3.3 min (bands at 85 k-points) on 16 vCPUs (Intel Xeon).", "r²SCAN+SOC single point with band energies, 3 runs (42 atoms, 18 k-points, bands at 95 k-points): 4.5 to 7.7 min each on 16 vCPUs (Intel Xeon), summing to 19 min.", "BoltzTraP2, band interpolation and Boltzmann transport, 2 runs (42 atoms, 32 bands): 21 s (100 irreducible k-points) and 23 s (348 irreducible k-points) on 4 vCPUs (AMD EPYC).", "BoltzTraP2, band interpolation and search for valleys (42 atoms, 32 bands, 69 irreducible k-points): 3 s on 4 vCPUs (AMD EPYC).", "Together these used 6.2 vCPU-hours."]}}